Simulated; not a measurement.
{"formula": "EuCo2P2", "space_group": "I4/mmm", "property": "orbital make-up of the electronic states", "method": {"name": "r²SCAN, with Löwdin's projections of the states", "program": "our DFT code", "known_error": "In our tests on 61 crystals, our DFT code and VASP agreed within 0.05 eV on a centre and 1 point on a share nine times in ten, but another choice of orbitals often changes a share by 10 to 60% of itself, and typically moves a centre by 0.1 eV, or by 0.3 for an early metal's d and 0.7 for a metal's p."}, "notes": ["Our DFT code projects the states on free atoms' orbitals, made orthogonal by Löwdin's method, and our own script averages over energy, so counts and shares are approximate.", "A shell's centre is the mean energy of the middle 80% of its filled states, over all its element's atoms, and its marks are the means around their 10% and 90% points. Its count includes its share of the bonds, so a formally empty shell has one too.", "Energies are from the Fermi level, and states are counted down to −12 eV, or −17 for Eu 5d and P 3p. A shell may have gaps between its marks, so its centre is a mean and needn't be a level. Weight in a distant band can pull a mark far out, and the centre too.", "Densities of states are of both spins, and are converged to about 5%, except beside narrow peaks and in dips. Those at the Fermi level are averaged over about 0.1 eV, so beside a steep edge they take in its tail.", "The rest of the states lies in shells that aren't named, such as most elements' outer s, or in no orbital, as between the atoms. Most metals' empty p shells aren't projected on, so their neighbours' counts and shares take in part of that weight.", "The d shell of Eu is wide enough to take in part of the neighbours' states, so its weight in the filled states and at the Fermi level can be too high.", "These states are calculated without spin–orbit coupling, which would split Eu 4f.", "The remaining notes are on the crystal's structure and ground state.", "r²SCAN puts Eu's filled 4f levels too high, which narrows the gap of a compound of divalent Eu or closes it, and its volume can be 5% too small.", "r²SCAN can give a metal moments that are too large, or that the real one lacks, and can choose the wrong order."], "caution": "The crystal's structure or ground state is in some doubt; see the notes after the results.", "values": {"filled_shells": {"Eu 5d": {"electrons_per_atom": 1.9, "centre_eV": null, "lower_mark_eV": null, "upper_mark_eV": -0.5}, "Eu 4f": {"electrons_per_atom": 6.8, "centre_eV": -0.53, "lower_mark_eV": -0.8, "upper_mark_eV": -0.4}, "Co 3d": {"electrons_per_atom": 8.0, "centre_eV": -2.32, "lower_mark_eV": -4.7, "upper_mark_eV": -0.7}, "P 3p": {"electrons_per_atom": 3.6, "centre_eV": -4.57, "lower_mark_eV": -6.2, "upper_mark_eV": -2.0}}, "states_at_the_fermi_level_per_eV_per_atom": 0.63, "mean_states_per_eV_per_atom_in_ranges_from_the_fermi_level": {"−1.5 to 0 eV": 1.71, "−0.3 to 0 eV": 0.74, "0 to 0.3 eV": 0.62, "0 to 1.5 eV": 0.59}, "shares_at_the_fermi_level_percent": {"Co 3d": 41, "P 3p": 19, "Eu 4f": 18, "Eu 5d": 15, "the rest": 7}, "states_at_the_fermi_level_per_eV_per_atom_of_its_element": {"Eu 5d": 0.46, "Eu 4f": 0.56, "Co 3d": 0.65, "P 3p": 0.3}}, "structure": {"cell": {"a": 3.778, "c": 10.804}, "sites": [["Eu", "2a", 0, 0, 0], ["Co", "4d", 0, 0.5, 0.25], ["P", "4e", 0, 0, 0.3531]], "relaxed_in": "r²SCAN", "starting_structure": "a calculated one from the Materials Project"}, "ground_state": {"method": "r²SCAN", "program": "our DFT code", "energy_above_hull_meV_per_atom": 0, "magnetic_order": "ferromagnetic", "kind_of_order_is_decided_in_this_method": false}, "notes_on_the_results": {"notes": ["Part of Eu 5d lies far down, among the s bands, which pull its lower mark down to −11.7 eV, and can pull its centre too, which comes out at −4.12 eV, so neither is given as a value.", "Within 1.5 eV of the Fermi level the density of states, per eV and atom and averaged over about 0.1 eV, is highest (4.97) at −0.55 eV. It stays above half of that from −0.68 to −0.38 eV. Within 1.5 eV of the Fermi level it is lowest (0.38) at +0.75 eV.", "The remaining notes are on the crystal's structure and ground state.", "Learned potentials relaxed some other structures of this formula and put them higher, and DFT didn't calculate them, so one may still be lower.", "The magnetic order is undecided, since the lowest states are too close to rank with confidence."]}, "run_times": {"this_property": ["Our DFT code, r²SCAN single point with density of states (5 atoms, 10×10×10 k-mesh, 18×18×18 k-mesh for the density of states, spin-polarised): 30 s on 16 vCPUs (AMD EPYC)."]}}